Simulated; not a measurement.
{"material": "amorphous SiO₂/largely crystalline HfO₂ with an oxide layer of 75% Ge and 25% Al", "family": "dipole layers between amorphous silica and largely crystalline hafnia", "design": {"dopant": "Ge", "codopant": "Al", "share": 25}, "added_cations_1e14_per_cm2": {"Al": 1.81, "Ge": 5.44}, "method": "Learned potentials made this structure. NEP89 quenched the two films, and PET-MAD relaxed them, and then, with every mass set to 25 u, melted the middle of the stack at 5000 K, held it at 3200 K for 4.5 ps, cooled it to 1400 K in 9 ps and then to 100 K, and relaxed it. r²SCAN at 500 eV (PAW, Γ point, dipole correction) then relaxed it for up to 12 steps, towards 0.12 eV/Å. Atoms tagged 0 stayed where the potentials put them, and those tagged 2 moved as one body. The undoped stacks' and crystalline oxides' values were calculated beforehand in the DFT code, with the same PAW files. A threshold shift is the vacuum step of a blank, which is the same stack with a layer of HfO₂, less this stack's.", "check_against_measurements": "This method missed its check: for six elements, differences between mean shifts were 0.32 V off, where 0.25 was allowed and predicting no change gives 0.44. That supports a large change's direction, and not its size. The other quantities are unchecked. Measured with Al alone, in other stacks: +40 mV for each 10¹⁴/cm² (Suarez-Segovia et al., IEEE Electron Device Letters), and +0.12 V for 0.56 nm of its oxide (Zheng et al., IEEE Transactions on Electron Devices, 2022). No measured shift was compared for Ge.", "limits": "There is no silicon channel, gate metal or fixed charge, and the layer was put at the interface by hand. The potentials have no explicit long-range electrostatics. PET-MAD's energies favour large dipoles more than r²SCAN's do, so it probably exaggerates differences between layers. The slab's free faces can set its gap. The melt's height is fixed by an assumed volume for each oxide, which the added thickness mostly repeats.", "note": "This is one small glass. Its step scatters from glass to glass by 0.6 to 1.2 V, depending on the layer, so only the mean of many is a prediction. A state's shares are as the DFT code divides it among the atoms, and another division would give other shares.", "zero_of_the_shifts": "The blank only adds HfO₂ to HfO₂, which should shift nothing, yet its vacuum step lies 0.26 ± 0.05 V from that of the stack with no layer, for an unknown cause. So the zero of these shifts is unsure by about that much, and those from the blank were mostly more negative than the measured ones.", "threshold_shift_of_all_cells_V": {"mean": 0.017, "standard_error": 0.077, "cells": 126, "mean_from_the_stack_with_no_layer": 0.277}, "r2SCAN": {"vacuum_step_hafnia_less_silica_eV": 0.024, "slab_gap_eV": 3.746, "highest_filled_state_shares": {"Si": 0.0, "O": 0.95, "Hf": 0.05, "Ge": 0.0, "Al": 0.0}, "lowest_empty_state_shares": {"Si": 0.04, "O": 0.55, "Hf": 0.26, "Ge": 0.14, "Al": 0.01}, "threshold_shift_V": -0.421, "largest_force_left_eV_per_angstrom": 0.115, "dopants": {"Al": {"effective_coordination_number": 4.41, "oxygen_bond_angstrom": 1.8, "share_of_its_oxygens_on_Si": 0.22, "share_of_its_oxygens_on_Hf": 0.89}, "Ge": {"effective_coordination_number": 4.36, "oxygen_bond_angstrom": 1.786, "share_of_its_oxygens_on_Si": 0.38, "share_of_its_oxygens_on_Hf": 0.69}}, "Si_O_Si_bridges": 39, "oxygens_on_one_Si": 19, "O_O_bonds": 0}, "structure_from_the_learned_potentials": {"cell_angstrom": [10.5, 10.5, 30.0], "elements": "Si O O Si Si Si Si O O Si Si O Si O O O O O O Si O O Si O O O O Si O Si O Si O O O O O O Si O O O Si O Si O Si Si O Si O Si Si O O Si O O O O O O O Si O Si O O O O O O O O O O Hf O O O O O O Hf Hf O Hf Hf Hf Hf O Hf O O Hf Hf Hf O O O O O O Hf Hf O O O O O O O Hf O O Hf O O O O O Hf O Hf O O O O O O O Hf O Hf O Hf Hf O O O Hf O Hf Hf Ge O Ge O O O Ge O O O Ge O O O O Al O O Ge O Al O Ge", "tags": "11100111110010101000110110011010100010101011100001110010100110110111010111121121121111111211121121112122112111212211122121112212122112112111221111111111111111111111111", "positions_angstrom": [[2.156, 2.128, 17.248], [4.576, 4.818, 10.63], [3.58, 9.045, 12.242], [3.596, 3.694, 6.665], [5.059, 10.08, 8.485], [6.024, 2.193, 11.528], [7.331, 5.868, 13.043], [6.444, 3.133, 18.067], [10.446, 0.308, 15.321], [1.983, 8.807, 12.479], [6.963, 6.134, 8.252], [6.933, 4.547, 8.543], [9.968, 9.6, 11.004], [4.485, 0.013, 5.274], [7.152, 3.21, 10.891], [4.47, 0.942, 7.788], [0.767, 1.624, 12.149], [0.477, 1.61, 7.932], [4.698, 9.013, 7.337], [1.615, 8.083, 7.124], [7.694, 7.044, 14.078], [10.461, 5.998, 9.336], [4.222, 6.594, 6.618], [0.704, 4.883, 11.628], [9.347, 3.844, 9.96], [10.227, 4.294, 7.274], [6.672, 10.283, 8.651], [4.125, 10.183, 11.219], [3.041, 1.929, 13.294], [5.058, 1.201, 6.271], [9.64, 2.19, 14.131], [3.952, 9.093, 5.873], [10.013, 0.133, 9.78], [4.401, 7.62, 5.337], [2.312, 8.982, 5.914], [0.42, 6.954, 7.051], [1.822, 7.285, 12.923], [8.428, 6.353, 7.55], [4.048, 3.474, 9.829], [5.656, 6.439, 7.36], [0.972, 9.06, 11.254], [4.059, 3.789, 8.212], [2.354, 1.876, 11.855], [2.817, 3.093, 10.894], [7.836, 3.484, 9.464], [4.502, 2.638, 5.821], [7.608, 0.792, 7.752], [0.862, 3.185, 7.749], [8.03, 2.126, 8.624], [7.627, 7.657, 10.852], [7.163, 9.34, 14.937], [0.265, 4.601, 10.096], [9.959, 5.845, 7.79], [2.048, 3.235, 6.649], [9.027, 8.398, 10.54], [10.395, 0.1, 8.185], [6.886, 7.171, 9.504], [1.39, 3.783, 9.176], [3.802, 5.15, 6.016], [4.467, 9.486, 9.832], [2.851, 0.608, 10.979], [8.996, 0.065, 7.323], [0.902, 5.372, 14.458], [4.676, 4.707, 12.256], [0.916, 9.347, 7.924], [1.517, 6.209, 15.709], [5.081, 2.253, 10.126], [5.453, 0.515, 11.758], [6.688, 1.162, 6.436], [5.713, 5.782, 12.838], [2.917, 7.122, 7.532], [8.0, 6.286, 11.637], [3.426, 10.164, 20.421], [1.272, 3.474, 20.116], [5.357, 5.548, 17.688], [6.802, 0.176, 24.726], [6.683, 4.282, 16.486], [1.45, 9.64, 17.779], [8.731, 5.952, 23.086], [9.103, 3.641, 17.673], [5.175, 3.855, 15.334], [9.996, 3.912, 22.344], [9.656, 8.011, 17.933], [6.934, 10.158, 13.116], [0.556, 4.162, 18.363], [7.912, 4.499, 13.581], [9.321, 1.873, 16.377], [5.762, 5.416, 19.997], [0.214, 2.322, 21.435], [5.329, 5.752, 23.595], [9.044, 7.435, 20.846], [5.746, 2.138, 21.723], [3.398, 7.509, 18.13], [3.642, 9.343, 23.554], [4.414, 8.463, 19.636], [10.416, 5.91, 21.696], [7.668, 7.53, 22.379], [4.182, 2.318, 20.419], [7.647, 2.696, 15.517], [2.524, 1.511, 15.802], [6.714, 4.753, 24.569], [0.54, 2.076, 17.477], [0.434, 7.453, 22.849], [5.562, 9.794, 23.535], [0.928, 7.528, 18.334], [6.194, 7.573, 19.675], [7.475, 2.618, 22.636], [6.241, 6.134, 21.816], [5.041, 1.391, 16.635], [3.766, 7.654, 21.291], [2.053, 2.415, 22.47], [0.351, 5.89, 19.569], [2.806, 0.487, 22.298], [6.127, 7.823, 23.706], [8.371, 0.749, 17.642], [7.972, 7.305, 18.552], [3.862, 5.07, 19.963], [6.447, 0.208, 21.918], [4.687, 4.039, 22.572], [3.107, 5.937, 15.772], [3.575, 6.484, 24.097], [3.014, 4.018, 21.379], [7.723, 6.167, 16.605], [1.768, 9.78, 15.761], [8.61, 9.209, 22.997], [9.954, 0.744, 22.441], [9.349, 10.22, 12.484], [8.966, 2.339, 24.675], [6.619, 1.19, 19.758], [1.902, 5.578, 22.063], [4.522, 1.23, 23.122], [5.498, 9.905, 16.242], [8.94, 9.882, 20.1], [8.244, 0.868, 23.556], [1.45, 9.847, 13.642], [10.238, 9.287, 21.647], [8.368, 3.995, 23.77], [0.806, 5.74, 17.09], [9.032, 2.353, 19.962], [1.215, 8.621, 20.027], [2.525, 7.611, 22.853], [1.52, 9.542, 22.602], [4.999, 1.544, 18.652], [4.353, 2.117, 14.771], [4.292, 6.615, 16.836], [2.84, 1.205, 18.414], [7.137, 7.588, 15.652], [3.252, 4.896, 12.994], [5.303, 7.544, 15.693], [7.282, 1.655, 12.706], [1.937, 10.299, 19.35], [6.795, 8.689, 11.801], [5.044, 9.994, 18.32], [3.656, 9.488, 15.757], [1.665, 5.562, 12.889], [0.999, 0.641, 20.516], [2.402, 3.679, 17.528], [7.025, 8.55, 17.226], [1.251, 7.813, 15.897], [8.06, 2.835, 13.776], [5.466, 0.491, 14.34], [6.609, 3.703, 20.517], [8.295, 0.774, 19.403], [7.78, 5.394, 19.159], [7.858, 3.584, 19.184], [5.224, 3.17, 12.639], [0.024, 0.74, 13.517]]}, "structure_after_r2SCAN": {"cell_angstrom": [10.5, 10.5, 30.0], "elements": "Si O O Si Si Si Si O O Si Si O Si O O O O O O Si O O Si O O O O Si O Si O Si O O O O O O Si O O O Si O Si O Si Si O Si O Si Si O O Si O O O O O O O Si O Si O O O O O O O O O O Hf O O O O O O Hf Hf O Hf Hf Hf Hf O Hf O O Hf Hf Hf O O O O O O Hf Hf O O O O O O O Hf O O Hf O O O O O Hf O Hf O O O O O O O Hf O Hf O Hf Hf O O O Hf O Hf Hf Ge O Ge O O O Ge O O O Ge O O O O Al O O Ge O Al O Ge", "tags": "11100111110010101000110110011010100010101011100001110010100110110111010111121121121111111211121121112122112111212211122121112212122112112111221111111111111111111111111", "positions_angstrom": [[2.147, 1.746, 17.221], [4.643, 4.702, 10.635], [3.612, 8.901, 12.186], [3.596, 3.694, 6.665], [5.059, 10.08, 8.485], [6.068, 2.079, 11.521], [7.433, 5.71, 13.034], [6.451, 2.78, 18.043], [10.438, 0.014, 15.275], [2.014, 8.66, 12.4], [6.963, 6.134, 8.252], [6.933, 4.547, 8.543], [9.993, 9.501, 10.967], [4.485, 0.013, 5.274], [7.168, 3.142, 10.897], [4.47, 0.942, 7.788], [0.799, 1.505, 12.145], [0.477, 1.61, 7.932], [4.698, 9.013, 7.337], [1.615, 8.083, 7.124], [7.823, 6.853, 14.097], [10.462, 5.992, 9.337], [4.222, 6.594, 6.618], [0.726, 4.782, 11.599], [9.33, 3.846, 9.943], [10.227, 4.294, 7.274], [6.672, 10.283, 8.651], [4.154, 10.079, 11.212], [3.069, 1.82, 13.269], [5.058, 1.201, 6.271], [9.693, 1.976, 14.155], [3.952, 9.093, 5.873], [10.027, 0.086, 9.78], [4.401, 7.62, 5.337], [2.312, 8.982, 5.914], [0.42, 6.954, 7.051], [1.849, 7.145, 12.864], [8.428, 6.353, 7.55], [4.092, 3.383, 9.817], [5.656, 6.439, 7.36], [0.991, 8.926, 11.183], [4.059, 3.789, 8.212], [2.378, 1.773, 11.832], [2.839, 2.97, 10.836], [7.821, 3.474, 9.469], [4.502, 2.638, 5.821], [7.608, 0.792, 7.752], [0.862, 3.185, 7.749], [8.03, 2.126, 8.624], [7.648, 7.562, 10.867], [7.166, 9.121, 14.922], [0.254, 4.582, 10.079], [9.959, 5.845, 7.79], [2.048, 3.235, 6.649], [9.011, 8.337, 10.485], [10.395, 0.1, 8.185], [6.865, 7.12, 9.531], [1.39, 3.783, 9.176], [3.802, 5.15, 6.016], [4.489, 9.421, 9.805], [2.874, 0.493, 10.977], [8.996, 0.065, 7.323], [0.96, 5.132, 14.378], [4.758, 4.577, 12.261], [0.916, 9.347, 7.924], [1.564, 5.898, 15.666], [5.126, 2.152, 10.102], [5.489, 0.402, 11.738], [6.688, 1.162, 6.436], [5.812, 5.631, 12.851], [2.917, 7.122, 7.532], [8.067, 6.189, 11.625], [3.418, 9.76, 20.373], [1.234, 3.068, 20.081], [5.367, 5.252, 17.683], [6.773, -0.268, 24.677], [6.708, 3.997, 16.517], [1.439, 9.278, 17.72], [8.703, 5.509, 23.036], [9.132, 3.278, 17.685], [5.204, 3.587, 15.351], [9.967, 3.468, 22.295], [9.685, 7.587, 17.877], [6.956, 10.022, 13.134], [0.591, 3.806, 18.331], [8.01, 4.322, 13.526], [9.32, 1.542, 16.363], [5.751, 5.01, 19.954], [0.191, 1.883, 21.396], [5.301, 5.309, 23.546], [9.039, 7.006, 20.805], [5.719, 1.723, 21.694], [3.425, 7.181, 18.098], [3.613, 8.9, 23.504], [4.45, 8.099, 19.619], [10.395, 5.466, 21.66], [7.64, 7.087, 22.33], [4.157, 1.904, 20.387], [7.686, 2.46, 15.488], [2.508, 1.16, 15.761], [6.685, 4.31, 24.52], [0.538, 1.702, 17.455], [0.405, 7.01, 22.8], [5.533, 9.351, 23.486], [0.959, 7.152, 18.275], [6.229, 7.219, 19.713], [7.447, 2.175, 22.587], [6.222, 5.687, 21.78], [5.013, 1.079, 16.611], [3.75, 7.244, 21.232], [2.025, 1.972, 22.421], [0.386, 5.518, 19.523], [2.777, 0.044, 22.249], [6.099, 7.38, 23.656], [8.334, 0.4, 17.58], [7.999, 6.958, 18.57], [3.86, 4.632, 19.926], [6.418, -0.236, 21.869], [4.659, 3.596, 22.523], [3.159, 5.655, 15.713], [3.546, 6.04, 24.048], [2.992, 3.58, 21.332], [7.73, 5.863, 16.586], [1.765, 9.454, 15.711], [8.582, 8.766, 22.948], [9.926, 0.3, 22.392], [9.401, 10.08, 12.452], [8.938, 1.896, 24.626], [6.592, 0.78, 19.713], [1.874, 5.135, 22.014], [4.493, 0.786, 23.073], [5.484, 9.599, 16.206], [8.896, 9.433, 20.014], [8.215, 0.425, 23.507], [1.498, 9.681, 13.585], [10.212, 8.851, 21.599], [8.339, 3.552, 23.721], [0.876, 5.366, 17.03], [8.996, 1.907, 19.931], [1.201, 8.236, 19.969], [2.496, 7.168, 22.804], [1.492, 9.099, 22.552], [4.986, 1.188, 18.621], [4.345, 1.882, 14.789], [4.332, 6.324, 16.794], [2.828, 0.814, 18.381], [7.212, 7.341, 15.667], [3.32, 4.783, 12.953], [5.366, 7.27, 15.689], [7.324, 1.519, 12.685], [1.934, 9.899, 19.3], [6.807, 8.547, 11.843], [5.042, 9.636, 18.265], [3.65, 9.17, 15.686], [1.73, 5.424, 12.837], [0.982, 0.232, 20.46], [2.434, 3.29, 17.498], [7.096, 8.256, 17.236], [1.265, 7.488, 15.858], [8.139, 2.666, 13.774], [5.449, 0.268, 14.308], [6.601, 3.306, 20.483], [8.261, 0.353, 19.344], [7.771, 5.012, 19.106], [7.868, 3.195, 19.168], [5.262, 3.034, 12.631], [0.087, 0.56, 13.499]]}, "run_times": ["melt and quench of 2 cells with the learned potential PET-MAD, 64 runs (167 atoms): 1,915 to 5,042 s each on 4 vCPUs (AMD EPYC, Intel Xeon).", "r²SCAN relaxation, 128 runs (167 atoms): 102 to 1,306 s each on 16 vCPUs (AMD EPYC, Intel Xeon).", "HSE06 single point, 4 runs (167 atoms): 376 to 426 s each on 16 vCPUs (AMD EPYC)."]}